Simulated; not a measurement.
{"formula": "Tl2CdGeBr6", "space_group": "R3", "property": "band gap", "method": {"name": "HSE06, without phonons or spin–orbit coupling, but for the values that name the coupling", "program": "dft", "known_error": "In our tests on 150 semiconductors to which it gave 1 to 4 eV, HSE06 missed the measured gap by 0.3 eV on average, and was up to about 1 eV too narrow in ionic ones."}, "notes": ["HSE06's band edges were sought on its k-mesh, at points where the ground state's bands lie at or near their edges, and where its own levels pointed to a narrower gap. So a place that symmetry doesn't fix is usually taken from those bands, and is only rough.", "The change that spin–orbit coupling makes to the gap is from HSE06 made self-consistent with it.", "In our tests on five halides of Tl or Pb, HSE06's gap with the coupling was 0.4 to 1.0 eV narrower than the measured one.", "Coordinates of k are in the reciprocal axes of the conventional cell."], "structure": {"cell": {"a": 7.702, "c": 18.269}, "sites": [["Tl", "3a", 0, 0, 0], ["Tl", "3a", 0, 0, 0.4978], ["Cd", "3a", 0, 0, 0.7359], ["Ge", "3a", 0, 0, 0.236], ["Br", "9b", 0.0938, 0.3364, 0.8156], ["Br", "9b", 0.095, 0.7573, 0.3157]], "relaxed_in": "r²SCAN+rVV10", "starting_structure": "a calculated one from the Alexandria database"}, "values": {"band_gap_eV": 2.38, "gap_type": "indirect", "valence_top_at": "zone-boundary point k = (0, 0.5, 1)", "conduction_bottom_at": "zone-boundary point k = (0.5, 0, 0.5)", "least_direct_gap_eV": 3.0, "least_direct_gap_at": "near k = (0.55, −0.07, 0.38)", "band_gap_with_spin_orbit_eV": 2.36, "least_direct_gap_with_spin_orbit_eV": 2.96}, "ground_state": {"method": "r²SCAN+rVV10", "program": "dft", "energy_above_hull_meV_per_atom": 53, "band_gap_eV": 1.93, "band_gap_with_spin_orbit_eV": 1.91, "magnetic_order": "none"}, "run_times": {"this_property": ["HSE06 single point with band energies, 3 runs (10 atoms): from 8 s (3×3×3 k-mesh, bands at 1 k-point) to 52 s (3×3×3 k-mesh, bands at 4 k-points) on 16 vCPUs, summing to 80 s.", "HSE06+SOC single point with band energies (10 atoms, 16 k-points, bands at 2 k-points): 4.6 min on 16 vCPUs (Intel Xeon).", "Together these used 95 vCPU-minutes."]}}